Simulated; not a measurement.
{"formula": "Sc2HfNbN4", "space_group": "P2/m", "property": "optical response and colour of a metal", "method": {"name": "r²SCAN", "program": "dft", "known_error": "In our tests on 21 metals, its reflectance near 633 nm missed the measured one by 4 percentage points in the median, but by 19 to 28 in copper, TiN and AuAl₂, and in an earlier test by 38 in VN."}, "notes": ["The spectrum is that of independent particles, without local fields or spin–orbit coupling. The free electrons' damping isn't calculated, but taken as 0.1 eV. The transitions between bands are smeared by 0.1 eV, and their lifetimes, which would smooth peaks and dips, are left out.", "A reflectance is a flat surface's at normal incidence, and the colour is that of its mirror reflection in daylight. They and ε are means over polarisations. The film is free-standing and has that mean ε, and the sunlight is AM1.5G. The sphere is far smaller than the wavelength, and a value for a range is a mean over photon energy.", "The lowest plasmon is taken as the first energy at which ε₁ rises through zero with an ε₂ under 2, or under 5 if that zero is sharp. The strongest peak of energy loss can lie far higher."], "values": {"unscreened_plasma_energy_of_free_electrons_eV": 5.83, "least_unscreened_plasma_energy_over_polarisations_eV": 5.0, "polarisation_of_plasmon_and_onset": "in the direction in which the crystal conducts best", "lowest_plasmon_eV": 2.62, "interband_onset_eV": null, "width_of_clear_window_above_plasmon_eV": 0.0, "reflectance_percent": {"450 nm": 22, "550 nm": 67, "633 nm": 76, "650 nm": 77}, "permittivity_at_633_nm": {"ε1": -9.1, "ε2": 5.4}, "interband_ε2": {"0.5 eV": 8.4, "0.75 eV": 9.4, "1 eV": 15, "1.25 eV": 26, "1.5 eV": 15, "2 eV": 4.6, "3 eV": 2.7, "5 eV": 4.8}, "plasmonic_quality_−ε1/ε2_at_633_nm": 1.7, "colour_CIELAB": {"L*": 84, "a*": -3, "b*": 46, "C*": 47}, "sunlight_absorbed_by_an_opaque_piece_percent": 34, "daylight_through_a_10_nm_film_percent": 64, "width_of_hyperbolic_range_eV": 0.1, "absorption_of_a_small_sphere_in_water_um2_per_um3": {"400 to 700 nm": 43, "700 to 1350 nm": 4.1}, "mean_interband_ε2_from_800_to_2500_nm": 15}, "structure": {"cell": {"a": 5.468, "b": 3.15, "c": 5.504, "beta": 109.3}, "sites": [["Sc", "1a", 0, 0, 0], ["Sc", "1e", 0.5, 0.5, 0], ["Hf", "1f", 0, 0.5, 0.5], ["Nb", "1g", 0.5, 0, 0.5], ["N", "2m", 0.2476, 0, 0.7469], ["N", "2n", 0.2497, 0.5, 0.2517]], "relaxed_in": "r²SCAN", "starting_structure": "a calculated one from the Alexandria database"}, "ground_state": {"method": "r²SCAN", "program": "dft", "energy_above_hull_meV_per_atom": 76, "magnetic_order": "none"}, "notes_on_the_results": {"notes": ["The free electrons' plasma energy is 5.83 eV (6.5 along b, 5.8 at 18° from a and 5.0 at 37° from c). The plasmon is given for light polarised in the direction in which the crystal conducts best. With the transitions between bands, the lowest plasmon lies at 2.62 eV, where that polarisation's ε₁ rises through zero and ε₂, with the free electrons' part, is 1.9.", "Up to 8 eV, the mean ε₂ of the transitions between bands has a local peak of 26 at 1.3 eV. For light polarised in the direction in which the crystal conducts best, the ε₂ of the transitions between bands is already over 1 at 0.3 eV, the lowest energy that is looked at, so no onset is given. It is over 1 at the plasmon, so no clear window, in which it would stay under 1, opens there.", "At 633 nm, by axis, ε is −10 + 7.9i at 46° from c, −9.2 + 5.6i at 26° from a and −8.0 + 2.7i along b. Depending on the polarisation, the reflectance runs from 70 to 82%, a contrast of 12 points.", "Between 0.5 and 5 eV, a small sphere of it in water absorbs with its most prominent peak at 2.32 eV, where its cross-section for each volume is 94 μm² per μm³ and ε is −3.2 + 1.6i for the polarisation that absorbs most. The sphere's plasmon needs ε₁ near −3.5 and a small ε₂.", "From 1.03 eV to 1.13 eV the crystal is hyperbolic: ε₁ is negative for one polarisation and positive for another, and in both larger in size than ε₂. The loss matters least at 1.08 eV, where ε is −35 + 9.4i along b and 17 + 14i nearly perpendicular to the ab plane. Its lower end is set by the positive ε₁, and just beyond it ε is 9.8 + 10i at 30° from c. Its upper end is set by the positive ε₁, and just beyond it ε is 22 + 23i perpendicular to the ab plane."]}, "run_times": {"this_property": ["r²SCAN single point with independent-particle optics (8 atoms, 686 k-points, 92 bands, k·p interpolation between the k-points): 1.7 min on 4 vCPUs (Intel Xeon)."]}}